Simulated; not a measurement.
{"formula": "Rb2PtF4", "space_group": "P4/mmm", "property": "refractive index and optical absorption", "method": {"name": "r²SCAN by independent particles, moved to HSE06's gap, without excitons, local fields, phonons or spin–orbit coupling", "program": "dft", "known_error": "In our tests on 54 crystals with direct gaps over 1.2 eV, it missed the refractive index measured below the gap by 3% on average, while Abbe numbers were about a quarter too high, and absorption near the edge was often only half the measured."}, "notes": ["If p, d or f levels of Pt form a band edge, spin–orbit coupling mixes them, which can brighten a weak or forbidden transition, though not one that parity forbids, and can shrink the spread between polarisations.", "If this gap lies between the filled and the empty d levels of Pt, excitations within that shell can absorb light far below it.", "The onsets share the error of HSE06's gap. We have no test on such crystals, and in our tests on nine compounds of Pd, Pt or Ir without moments, none an oxide, fluoride or chloride, HSE06 missed the measured gap by 0.3 eV on average, either way.", "The remaining notes are on the crystal's structure and ground state.", "In our tests on compounds of Rh, Ir, Pd, Pt or Au with oxygen or a halogen, the gap in r²SCAN was typically 30 to 50% narrower than HSE06's, which may itself be too wide.", "With spin–orbit coupling a gap in r²SCAN is usually too narrow, so it needn't be nearer the real one than the gap without."], "caution": "Some of these results are doubtful; see the notes after them.", "structure": {"cell": {"a": 6.255, "c": 3.741}, "sites": [["Rb", "2e", 0, 0.5, 0.5], ["Pt", "1a", 0, 0, 0], ["F", "4j", 0.2245, 0.2245, 0]], "relaxed_in": "r²SCAN", "starting_structure": "a calculated one from the Alexandria database"}, "values": {"refractive_index_at_long_wavelengths": 1.55, "electronic_permittivity": 2.41, "refractive_index_at_589_nm": 1.57, "refractive_index_at_589_nm_by_polarisation": {"across c": 1.55, "along c": 1.61}, "birefringence_at_long_wavelengths": 0.049, "birefringence_at_589_nm": 0.062, "abbe_number": 45, "onset_of_direct_absorption_at_1_per_μm_eV": 5.67, "onset_above_band_gap_eV": 1.61, "onset_of_direct_absorption_at_10_per_μm_eV": 5.79, "direct_absorption_at_589_nm_per_μm": 0, "efficiency_of_an_ideal_solar_cell_0.5_μm_thick_by_direct_absorption_percent": 0.0}, "ground_state": {"method": "r²SCAN", "program": "dft", "energy_above_hull_meV_per_atom": 44, "magnetic_order": "none"}, "notes_on_the_results": {"notes": ["Every transition is moved up by 1.42 eV, which makes the least direct gap 4.12 eV, as in HSE06. The band gap in HSE06 is 4.05 eV, and without phonons nothing is absorbed between the two.", "The transition across r²SCAN's least direct gap, at A, is forbidden or nearly so: its Kane energy 2|p|²/m is under 0.01 eV. The first transition at that point whose mean Kane energy is 1 eV or more lies 2.41 eV higher.", "Direct absorption that is under 1 per μm, but can still matter in a thick piece, begins at the least direct gap of 4.12 eV.", "Some polarisation reaches 1 per μm at 5.65 eV, and at 6.29 eV all of them do, a spread of 0.64 eV. By axis, it is first reached at 6.29 eV across c and 5.65 eV along c.", "Up to 11 eV, the mean ε₂, smoothed by 0.1 eV, has peaks of 1.8 at 6.2 eV, 1.7 at 8.3 eV, 5.4 at 9.1 eV and 1.3 at 10.5 eV.", "Spin–orbit coupling, which is left out, narrows the least direct gap by 0.13 eV, and may move the onsets by as much."]}, "run_times": {"this_property": ["HSE06 single point (7 atoms, 64 k-points): 5 s on 16 vCPUs (AMD EPYC).", "r²SCAN single point with independent-particle optics (7 atoms, 128 k-points, 66 bands, k·p interpolation between the k-points): 30 s on 4 vCPUs (Intel Xeon).", "r²SCAN single point with independent-particle optics (7 atoms, 128 k-points, 1 k-point for the optics, 19 empty bands): 6 s on 4 vCPUs (Intel Xeon).", "Together these used 3.7 vCPU-minutes."]}}